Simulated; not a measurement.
{"formula": "Zr7S12", "space_group": "P-1", "property": "surface energy and work function", "of": {"face": "(0 1 0)", "termination": "2 S, with 2 S at 0.57 Å and 4 Zr at 1.32 Å beneath it as cut"}, "method": {"name": "r²SCAN on a slab", "program": "dft", "known_error": "In our r²SCAN tests, work functions were 0.2 eV too low on average and up to 0.7 (37 faces of 16 crystals), and five elements' mean surface energies within 21% of measurement; compounds' are untested."}, "notes": ["The surface stress is rough: in our test on one face of a metal, it went from 0.8 to 1.9 N/m with the mesh and the thickness.", "The cut breaks 8.9 Zr–S (2.55 to 2.63 Å) bonds per nm², for the two new faces together.", "The slab is bare and stoichiometric. A learned potential (PET-OMat) chose its cut and starting positions, from which r²SCAN relaxed it. A reconstruction may have been missed, and no other thickness was tried."], "values": {"surface_energy_J_per_m2": 0.61, "work_function_eV": 4.71, "tensile_surface_stress_averaged_over_directions_N_per_m": 0.4, "outer_atoms_move_out_from_slab_middle_A": {"S": {"least": -0.08, "greatest": 0.27}}}, "structure": {"cell": {"a": 7.314, "b": 9.64, "c": 12.302, "alpha": 80.42, "beta": 89.78, "gamma": 79.12}, "sites": [["Zr", "1a", 0, 0, 0], ["Zr", "1d", 0.5, 0, 0], ["Zr", "2i", 0.0787, 0.6673, 0.4964], ["Zr", "2i", 0.1688, 0.3264, 0.9979], ["Zr", "2i", 0.2527, 1.0034, 0.5008], ["Zr", "2i", 0.3184, 0.7253, 0.7342], ["Zr", "2i", 0.3344, 0.6669, 0.0116], ["Zr", "2i", 0.4185, 0.3392, 0.4985], ["S", "2i", 0.0301, 0.8635, 0.6264], ["S", "2i", 0.0578, 0.7524, 0.1242], ["S", "2i", 0.1109, 0.5846, 0.8796], ["S", "2i", 0.1311, 0.4704, 0.3781], ["S", "2i", 0.2011, 0.1964, 0.6212], ["S", "2i", 0.2287, 0.0841, 0.1206], ["S", "2i", 0.273, 0.9118, 0.8759], ["S", "2i", 0.2995, 0.8029, 0.383], ["S", "2i", 0.3639, 0.5223, 0.6289], ["S", "2i", 0.4027, 0.4107, 0.1259], ["S", "2i", 0.4341, 0.2487, 0.875], ["S", "2i", 0.4621, 0.1372, 0.3726]], "relaxed_in": "r²SCAN", "starting_structure": "a guess, made by putting other elements into another crystal's structure, and relaxing or resizing it with learned potentials", "slab": {"atoms": 76, "thickness_A": 18.7, "surface_cell": {"a": 7.31, "b": 12.3, "gamma": 90.2}}}, "ground_state": {"method": "r²SCAN", "program": "dft", "energy_above_hull_meV_per_atom": 10, "magnetic_order": "none"}, "run_times": {"this_property": ["The learned potential PET-OMat, first guess at the structure, which DFT may not use (38 atoms): 12 s on 4 vCPUs (AMD EPYC).", "The learned potential PET-OMat, screening and relaxations of candidate slabs, 4 runs: from 68 s (at most 112 atoms, 1 face) to 6.5 min (at most 200 atoms, 3 faces) on 16 vCPUs (AMD EPYC), summing to 14 min.", "r²SCAN relaxation in a fixed cell, 4 runs (cell with vacuum): from 53 s (38 atoms, 20 k-points, 7 steps) to 2.6 min (76 atoms, 15 k-points, 7 steps) on 16 vCPUs (AMD EPYC), summing to 7.3 min.", "r²SCAN single point, 8 runs: from 59 s (38 atoms, 48 k-points, cell with vacuum) to 3.0 min (76 atoms, 144 k-points) on 16 vCPUs (AMD EPYC), summing to 15 min.", "Together these used 9.9 vCPU-hours.", "These runs were for 4 cuts of its faces together."]}}